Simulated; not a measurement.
{"material": "amorphous Sn₀.₉Si₀.₁O₂ on InGaAs₂", "family": "amorphous insulators on silicon, germanium and other cubic channels", "design": {"channel": "InGaAs2", "host": "Sn", "guest": "Si", "share": 0.1, "nitrogen": 0}, "what": "one periodic stack of amorphous Sn₀.₉Si₀.₁O₂ and InGaAs₂(001), with two interfaces", "formula": "Ga24In24Sn45As40O112Si5", "method": "A stack is periodic, with two abrupt interfaces on InGaAs₂(001), and has no native oxide, interlayer, hydrogen or fixed charge. Both of the channel's faces end in Ga and In. The insulator has just enough extra anions to take the electrons of the faces' cut bonds. The channel is an unstrained, ordered cell of eight atoms, and not a random alloy. The insulator was melted and quenched between the faces by the learned potential PET-MAD, with every mass set to 25 u, under restraints that keep the channel whole, its back bonds free of anions, the anions apart and the film unpolarised. Then r²SCAN relaxed it for up to about eight steps at one k-point, with the channel's inner planes held, and lined up the two sides by the potentials at their atoms. The insulator's edges are medians over 6 cells of the glass alone, which PET-MAD quenched and r²SCAN relaxed. They are from PBE0 with 1/ε∞ of exact exchange, in one snapshot of PET-MAD's zero-point and 300 K vibrations. The channel's edges are HSE06's at r²SCAN's lattice, with the valence edge raised as spin–orbit coupling raises r²SCAN's. The code is our DFT code, but for the channel's lattice and spin–orbit shift and the glass's ε∞, which are VASP's.", "check_against_measurements": {"summary": "This method failed its check, against internal photoemission from one group on 12 channels and photoemission from seven groups on silicon. Between channels, a change in the insulator's conduction edge over the channel's valence edge was 0.68 eV off (root mean square), where 0.5 was allowed and predicting no change gives 0.70. A change of insulator was 0.69 eV off for electrons, against 0.64, and 0.87 for holes, against 0.92. Without silica, both were about twice as far off as predicting no change. Against internal photoemission, the conduction edges of insulators other than silica lay 0.5 eV too low on silicon, on average, and 0.5 eV too high on germanium. Barriers for holes were 0.7 eV too high on average, and Al₂O₃'s and HfO₂'s on silicon 0.9 to 2.3 eV too high. Nine of the alloy channels weren't compared, SiGe among them. The channel's gap, which the barrier for electrons subtracts, is unchecked, as are the density, the permittivity and the bonds.", "properties": {}}, "caveats": ["The potential feels no long-range field, and it sets where the ions near the interface end up, and so the interface's dipole. Melting eight pairs again in r²SCAN moved their mean barriers by up to 0.7 eV, and the standard errors leave that out.", "A stack has a gap if r²SCAN gives it over 0.3 eV at its one k-point. The others are averaged in, and the mean is unsound if they are the majority.", "By our own rule, a cell is partly crystallised if its cations' strongest Bragg peak is over half a perfect crystal's. Glassy ones have 0.15 to 0.4 of it, and some lie between.", "The hybrid's gaps of these glasses can miss those of real films by about 2 eV either way. Silica's is 9.9 eV against a measured 8.9 (Afanas'ev and Stesmans, 2000)."], "this_stack": {"electron_barrier_ev": null, "hole_barrier_ev": null, "r2scan_gap_at_one_k_point_ev": 0.104}, "mean_of_all_stacks": {"electron_barrier_ev": null, "hole_barrier_ev": null, "percent_with_a_gap": 10.0}, "partly_crystallised": false, "strongest_bragg_peak_of_the_cations": 0.221, "mean_atom_of_the_channel_faces": {"bonds_to_insulator_anions": 2.312, "bonds_to_insulator_cations": 0.062, "bonds_along_the_face": 0.0, "share_with_under_four_bonds": 0.0}, "largest_force_left_ev_angstrom": 0.048, "quench_ps": 14.1, "structure_from_learned_potential": {"lattice_angstrom": [[11.782, 0.0, 0.0], [0.0, 11.782, 0.0], [0.0, 0.0, 34.096]], "sites_fractional": [["Ga", 0.962, 0.978, 0.4299], ["In", 0.2733, 0.2535, 0.4227], ["Ga", 0.0298, 0.5331, 0.43], ["In", 0.2581, 0.785, 0.4404], ["Ga", 0.551, 0.9673, 0.4349], ["In", 0.7093, 0.22, 0.4519], ["Ga", 0.4941, 0.4925, 0.4178], ["In", 0.7612, 0.7411, 0.4216], ["As", 0.1116, 0.3729, 0.3911], ["As", 0.3991, 0.1091, 0.388], ["As", 0.1128, 0.8788, 0.3916], ["As", 0.3779, 0.6419, 0.3887], ["As", 0.6319, 0.3634, 0.3904], ["As", 0.8752, 0.1403, 0.3947], ["As", 0.6251, 0.8623, 0.3796], ["As", 0.9015, 0.6222, 0.3828], ["Ga", 0.9951, 0.2476, 0.3478], ["In", 0.2499, 0.0041, 0.346], ["Ga", 0.0067, 0.7559, 0.3434], ["In", 0.2505, 0.5013, 0.3473], ["Ga", 0.5017, 0.2483, 0.3468], ["In", 0.7576, 0.0105, 0.347], ["Ga", 0.4954, 0.7471, 0.3433], ["In", 0.7506, 0.496, 0.3453], ["As", 0.1151, 0.125, 0.3023], ["As", 0.385, 0.375, 0.3023], ["As", 0.1151, 0.625, 0.3023], ["As", 0.385, 0.875, 0.3023], ["As", 0.6151, 0.125, 0.3023], ["As", 0.885, 0.375, 0.3023], ["As", 0.6151, 0.625, 0.3023], ["As", 0.885, 0.875, 0.3023], ["Ga", 0.0, 0.0, 0.2592], ["In", 0.25, 0.25, 0.2592], ["Ga", 0.0, 0.5, 0.2592], ["In", 0.25, 0.75, 0.2592], ["Ga", 0.5, 0.0, 0.2592], ["In", 0.75, 0.25, 0.2592], ["Ga", 0.5, 0.5, 0.2592], ["In", 0.75, 0.75, 0.2592], ["As", 0.1151, 0.375, 0.216], ["As", 0.385, 0.125, 0.216], ["As", 0.1151, 0.875, 0.216], ["As", 0.385, 0.625, 0.216], ["As", 0.6151, 0.375, 0.216], ["As", 0.885, 0.125, 0.216], ["As", 0.6151, 0.875, 0.216], ["As", 0.885, 0.625, 0.216], ["Ga", 0.0, 0.25, 0.1728], ["In", 0.25, 0.0, 0.1728], ["Ga", 0.0, 0.75, 0.1728], ["In", 0.25, 0.5, 0.1728], ["Ga", 0.5, 0.25, 0.1728], ["In", 0.75, 0.0, 0.1728], ["Ga", 0.5, 0.75, 0.1728], ["In", 0.75, 0.5, 0.1728], ["As", 0.1151, 0.125, 0.1296], ["As", 0.385, 0.375, 0.1296], ["As", 0.1151, 0.625, 0.1296], ["As", 0.385, 0.875, 0.1296], ["As", 0.6151, 0.125, 0.1296], ["As", 0.885, 0.375, 0.1296], ["As", 0.6151, 0.625, 0.1296], ["As", 0.885, 0.875, 0.1296], ["Ga", 0.9967, 0.0061, 0.0861], ["In", 0.2434, 0.2564, 0.084], ["Ga", 0.0007, 0.4965, 0.0855], ["In", 0.2542, 0.7484, 0.0856], ["Ga", 0.5014, 0.0037, 0.0832], ["In", 0.7524, 0.2442, 0.0823], ["Ga", 0.494, 0.5022, 0.0891], ["In", 0.7474, 0.7583, 0.0868], ["As", 0.1084, 0.376, 0.0365], ["As", 0.3821, 0.1364, 0.0413], ["As", 0.1253, 0.8922, 0.0475], ["As", 0.3751, 0.6079, 0.0454], ["As", 0.6032, 0.3791, 0.0459], ["As", 0.8907, 0.1169, 0.0355], ["As", 0.6231, 0.8781, 0.0388], ["As", 0.901, 0.6413, 0.0468], ["Ga", 0.0225, 0.2265, 0.9876], ["In", 0.2499, 0.0116, 0.9976], ["Ga", 0.0308, 0.7645, 0.0028], ["In", 0.2137, 0.5249, 0.9904], ["Ga", 0.4594, 0.2985, 0.998], ["In", 0.7913, 0.9573, 0.99], ["Ga", 0.4996, 0.7321, 0.0066], ["In", 0.7267, 0.5394, 0.018], ["O", 0.152, 0.3218, 0.5851], ["O", 0.1742, 0.2043, 0.8798], ["O", 0.1225, 0.9035, 0.5677], ["Sn", 0.1133, 0.9339, 0.6275], ["Sn", 0.2038, 0.5725, 0.5048], ["Sn", 0.9318, 0.1749, 0.7673], ["O", 0.9338, 0.5715, 0.5627], ["O", 0.775, 0.8665, 0.773], ["O", 0.5792, 0.1161, 0.4353], ["O", 0.089, 0.5918, 0.8262], ["Sn", 0.175, 0.2942, 0.5262], ["Sn", 0.8594, 0.0043, 0.6891], ["O", 0.1595, 0.5603, 0.6065], ["Si", 0.6234, 0.5838, 0.4973], ["O", 0.4302, 0.8741, 0.5383], ["O", 0.8261, 0.3159, 0.4893], ["O", 0.1256, 0.1238, 0.9643], ["O", 0.7524, 0.1894, 0.5722], ["O", 0.1465, 0.947, 0.6886], ["O", 0.2522, 0.4765, 0.8824], ["Sn", 0.0386, 0.4534, 0.5908], ["O", 0.3104, 0.4479, 0.5226], ["O", 0.311, 0.6667, 0.6563], ["Sn", 0.3744, 0.7457, 0.7008], ["Sn", 0.8062, 0.9659, 0.8166], ["Sn", 0.5458, 0.2454, 0.9144], ["O", 0.2233, 0.7525, 0.7288], ["O", 0.0995, 0.7724, 0.6415], ["Si", 0.698, 0.1309, 0.7326], ["O", 0.2008, 0.7391, 0.8915], ["O", 0.3432, 0.2839, 0.6329], ["O", 0.2926, 0.2495, 0.4863], ["Sn", 0.9214, 0.4446, 0.9283], ["O", 0.9126, 0.8265, 0.5949], ["Sn", 0.7097, 0.5335, 0.7858], ["O", 0.742, 0.9843, 0.6445], ["Sn", 0.1461, 0.6817, 0.7799], ["O", 0.6745, 0.0008, 0.7154], ["O", 0.3236, 0.5998, 0.9483], ["O", 0.5193, 0.5772, 0.8956], ["O", 0.5603, 0.175, 0.808], ["O", 0.2403, 0.9435, 0.9411], ["O", 0.1623, 0.6025, 0.4493], ["Sn", 0.1094, 0.9513, 0.8111], ["Sn", 0.564, 0.9718, 0.6701], ["O", 0.6739, 0.6578, 0.8274], ["O", 0.0452, 0.1944, 0.5055], ["O", 0.2919, 0.2084, 0.7202], ["O", 0.2547, 0.0222, 0.6227], ["O", 0.5696, 0.2737, 0.5029], ["Sn", 0.1565, 0.0575, 0.9071], ["Sn", 0.2589, 0.8168, 0.5416], ["O", 0.5058, 0.1083, 0.8816], ["O", 0.2267, 0.9771, 0.8558], ["O", 0.2644, 0.5484, 0.7732], ["Sn", 0.6605, 0.5531, 0.9294], ["Sn", 0.4193, 0.6005, 0.7864], ["O", 0.9304, 0.5516, 0.4701], ["O", 0.9621, 0.0143, 0.6389], ["Sn", 0.334, 0.8377, 0.8522], ["O", 0.6947, 0.7124, 0.9022], ["O", 0.8693, 0.5573, 0.8128], ["O", 0.1769, 0.0573, 0.7732], ["O", 0.499, 0.1003, 0.5677], ["O", 0.7793, 0.1004, 0.4948], ["O", 0.2141, 0.9224, 0.4974], ["Sn", 0.2894, 0.7706, 0.9434], ["Sn", 0.4987, 0.7841, 0.4925], ["O", 0.9222, 0.3536, 0.5587], ["Sn", 0.4503, 0.2511, 0.6915], ["O", 0.5634, 0.4095, 0.9397], ["O", 0.9563, 0.6915, 0.8962], ["O", 0.9593, 0.0476, 0.811], ["O", 0.023, 0.9705, 0.8881], ["O", 0.9447, 0.0615, 0.5584], ["O", 0.1597, 0.7075, 0.9806], ["O", 0.6201, 0.9068, 0.4839], ["O", 0.6645, 0.2518, 0.8729], ["O", 0.3863, 0.3886, 0.436], ["O", 0.0578, 0.2523, 0.7334], ["Sn", 0.0801, 0.7851, 0.6979], ["Sn", 0.0003, 0.4379, 0.8188], ["O", 0.4078, 0.3268, 0.8893], ["Sn", 0.9613, 0.7354, 0.5508], ["O", 0.5172, 0.3738, 0.6568], ["Sn", 0.9088, 0.8654, 0.9109], ["O", 0.5382, 0.4912, 0.799], ["O", 0.4256, 0.8665, 0.4484], ["O", 0.4429, 0.8939, 0.6998], ["O", 0.9373, 0.2929, 0.95], ["Si", 0.2866, 0.6098, 0.6137], ["O", 0.3204, 0.7085, 0.4951], ["O", 0.5315, 0.4982, 0.4749], ["O", 0.0913, 0.4489, 0.522], ["O", 0.9112, 0.3105, 0.7994], ["O", 0.6987, 0.3741, 0.7704], ["O", 0.7917, 0.505, 0.8904], ["O", 0.2111, 0.1366, 0.5528], ["O", 0.7647, 0.6296, 0.7426], ["Sn", 0.8786, 0.2015, 0.5304], ["Sn", 0.7915, 0.931, 0.4972], ["O", 0.7848, 0.9614, 0.9311], ["O", 0.5243, 0.1904, 0.9674], ["O", 0.4319, 0.3711, 0.7358], ["O", 0.5829, 0.2069, 0.7314], ["O", 0.9116, 0.8371, 0.7023], ["O", 0.8494, 0.7773, 0.511], ["O", 0.0223, 0.658, 0.7351], ["O", 0.9308, 0.8371, 0.9704], ["Sn", 0.1166, 0.5912, 0.8892], ["O", 0.6974, 0.0351, 0.8498], ["Sn", 0.1536, 0.0982, 0.7175], ["O", 0.7217, 0.5177, 0.5189], ["O", 0.4965, 0.1193, 0.6597], ["O", 0.5522, 0.6635, 0.5278], ["Sn", 0.5486, 0.9445, 0.5719], ["O", 0.395, 0.6689, 0.8373], ["O", 0.6087, 0.6347, 0.9816], ["O", 0.3647, 0.3232, 0.8051], ["O", 0.1917, 0.4346, 0.7098], ["O", 0.5382, 0.876, 0.623], ["O", 0.3117, 0.7027, 0.5795], ["O", 0.9786, 0.9736, 0.4847], ["O", 0.9836, 0.4133, 0.6444], ["O", 0.0138, 0.4451, 0.8765], ["O", 0.4978, 0.8626, 0.8354], ["O", 0.7955, 0.5033, 0.9637], ["Si", 0.4362, 0.384, 0.6189], ["Sn", 0.8398, 0.978, 0.5962], ["Sn", 0.5977, 0.2291, 0.5586], ["Sn", 0.2654, 0.3221, 0.8542], ["O", 0.4724, 0.6645, 0.7372], ["Sn", 0.2264, 0.1819, 0.6111], ["O", 0.0703, 0.5248, 0.9432], ["O", 0.388, 0.8248, 0.987], ["O", 0.1519, 0.3577, 0.8065], ["Sn", 0.0796, 0.3427, 0.6832], ["Sn", 0.8761, 0.7488, 0.7536], ["O", 0.824, 0.8999, 0.4392], ["O", 0.4973, 0.351, 0.5771], ["Sn", 0.8184, 0.6589, 0.8614], ["Sn", 0.4293, 0.3632, 0.4924], ["O", 0.4156, 0.7999, 0.903], ["O", 0.8461, 0.8364, 0.8542], ["Sn", 0.5486, 0.7286, 0.8672], ["O", 0.2273, 0.8136, 0.8062], ["O", 0.3507, 0.3879, 0.9728], ["O", 0.7152, 0.9422, 0.5562], ["Sn", 0.5394, 0.3196, 0.7809], ["O", 0.8041, 0.1689, 0.704], ["O", 0.3759, 0.5038, 0.6107], ["O", 0.1185, 0.7052, 0.5296], ["O", 0.7685, 0.1142, 0.7743], ["Si", 0.6077, 0.1385, 0.8507], ["Sn", 0.3992, 0.4719, 0.9211], ["O", 0.0205, 0.8149, 0.7857], ["Sn", 0.0977, 0.0285, 0.5231], ["O", 0.1265, 0.191, 0.6609], ["Sn", 0.88, 0.4646, 0.5148], ["Sn", 0.2643, 0.3632, 0.7572], ["O", 0.6435, 0.6749, 0.4613], ["O", 0.9795, 0.0487, 0.7289]]}, "structure_after_r2scan": {"lattice_angstrom": [[11.782, 0.0, 0.0], [0.0, 11.782, 0.0], [0.0, 0.0, 34.096]], "sites_fractional": [["Ga", 0.9631, 0.967, 0.4328], ["In", 0.2666, 0.2522, 0.4241], ["Ga", 0.0186, 0.5309, 0.4293], ["In", 0.2645, 0.7605, 0.4348], ["Ga", 0.5414, 0.9705, 0.4367], ["In", 0.7249, 0.2101, 0.4482], ["Ga", 0.4946, 0.4827, 0.4197], ["In", 0.7553, 0.7365, 0.4223], ["As", 0.1057, 0.3704, 0.3919], ["As", 0.3938, 0.1086, 0.3897], ["As", 0.1134, 0.8724, 0.3931], ["As", 0.3857, 0.6306, 0.3873], ["As", 0.6311, 0.3567, 0.3912], ["As", 0.8819, 0.1298, 0.3952], ["As", 0.6207, 0.8638, 0.3821], ["As", 0.8961, 0.6229, 0.382], ["Ga", 0.9944, 0.2455, 0.3471], ["In", 0.248, 0.002, 0.3468], ["Ga", 0.0062, 0.756, 0.3436], ["In", 0.246, 0.4963, 0.3472], ["Ga", 0.4986, 0.2452, 0.347], ["In", 0.7554, 0.0068, 0.347], ["Ga", 0.4976, 0.7486, 0.3429], ["In", 0.7465, 0.4927, 0.3454], ["As", 0.1151, 0.125, 0.3023], ["As", 0.385, 0.375, 0.3023], ["As", 0.1151, 0.625, 0.3023], ["As", 0.385, 0.875, 0.3023], ["As", 0.6151, 0.125, 0.3023], ["As", 0.885, 0.375, 0.3023], ["As", 0.6151, 0.625, 0.3023], ["As", 0.885, 0.875, 0.3023], ["Ga", 0.0, 0.0, 0.2592], ["In", 0.25, 0.25, 0.2592], ["Ga", 0.0, 0.5, 0.2592], ["In", 0.25, 0.75, 0.2592], ["Ga", 0.5, 0.0, 0.2592], ["In", 0.75, 0.25, 0.2592], ["Ga", 0.5, 0.5, 0.2592], ["In", 0.75, 0.75, 0.2592], ["As", 0.1151, 0.375, 0.216], ["As", 0.385, 0.125, 0.216], ["As", 0.1151, 0.875, 0.216], ["As", 0.385, 0.625, 0.216], ["As", 0.6151, 0.375, 0.216], ["As", 0.885, 0.125, 0.216], ["As", 0.6151, 0.875, 0.216], ["As", 0.885, 0.625, 0.216], ["Ga", 0.0, 0.25, 0.1728], ["In", 0.25, 0.0, 0.1728], ["Ga", 0.0, 0.75, 0.1728], ["In", 0.25, 0.5, 0.1728], ["Ga", 0.5, 0.25, 0.1728], ["In", 0.75, 0.0, 0.1728], ["Ga", 0.5, 0.75, 0.1728], ["In", 0.75, 0.5, 0.1728], ["As", 0.1151, 0.125, 0.1296], ["As", 0.385, 0.375, 0.1296], ["As", 0.1151, 0.625, 0.1296], ["As", 0.385, 0.875, 0.1296], ["As", 0.6151, 0.125, 0.1296], ["As", 0.885, 0.375, 0.1296], ["As", 0.6151, 0.625, 0.1296], ["As", 0.885, 0.875, 0.1296], ["Ga", 0.9965, 0.0056, 0.0864], ["In", 0.2431, 0.2557, 0.0847], ["Ga", 0.001, 0.4957, 0.0858], ["In", 0.2542, 0.7478, 0.0867], ["Ga", 0.5026, 0.0024, 0.0839], ["In", 0.7535, 0.2435, 0.0831], ["Ga", 0.4965, 0.4989, 0.0893], ["In", 0.7478, 0.7586, 0.0869], ["As", 0.1057, 0.372, 0.0369], ["As", 0.3818, 0.1329, 0.0423], ["As", 0.1237, 0.8888, 0.048], ["As", 0.3764, 0.6079, 0.0465], ["As", 0.6032, 0.3739, 0.046], ["As", 0.8899, 0.1158, 0.0357], ["As", 0.6248, 0.8794, 0.038], ["As", 0.9007, 0.6399, 0.0467], ["Ga", 0.0211, 0.2216, 0.9886], ["In", 0.2533, 0.0029, 0.9995], ["Ga", 0.0278, 0.7605, 0.0038], ["In", 0.2184, 0.5224, 0.9947], ["Ga", 0.459, 0.2909, 0.9999], ["In", 0.793, 0.9586, 0.9894], ["Ga", 0.4995, 0.7332, 0.0084], ["In", 0.7252, 0.537, 0.0201], ["O", 0.1389, 0.3259, 0.5874], ["O", 0.1661, 0.2004, 0.8807], ["O", 0.0974, 0.8905, 0.5717], ["Sn", 0.1003, 0.9307, 0.6311], ["Sn", 0.1917, 0.5691, 0.5038], ["Sn", 0.9207, 0.1685, 0.7731], ["O", 0.9307, 0.5714, 0.5648], ["O", 0.7623, 0.8645, 0.7739], ["O", 0.582, 0.1153, 0.4419], ["O", 0.0816, 0.5879, 0.8292], ["Sn", 0.1585, 0.2927, 0.5282], ["Sn", 0.8466, 0.0009, 0.6923], ["O", 0.144, 0.5621, 0.6099], ["Si", 0.6187, 0.5803, 0.4993], ["O", 0.424, 0.8654, 0.5402], ["O", 0.8183, 0.3133, 0.492], ["O", 0.1242, 0.1183, 0.9647], ["O", 0.7357, 0.1945, 0.5751], ["O", 0.1353, 0.9475, 0.693], ["O", 0.246, 0.4731, 0.8854], ["Sn", 0.0227, 0.453, 0.5953], ["O", 0.2993, 0.4523, 0.5253], ["O", 0.2946, 0.6558, 0.6625], ["Sn", 0.3622, 0.7431, 0.7041], ["Sn", 0.7871, 0.9616, 0.8185], ["Sn", 0.5385, 0.2394, 0.9153], ["O", 0.2138, 0.7559, 0.7337], ["O", 0.0913, 0.7704, 0.6465], ["Si", 0.6845, 0.13, 0.7338], ["O", 0.1968, 0.7355, 0.8942], ["O", 0.3259, 0.2849, 0.6374], ["O", 0.2768, 0.253, 0.4886], ["Sn", 0.9178, 0.4392, 0.9309], ["O", 0.8934, 0.8135, 0.6024], ["Sn", 0.7008, 0.5302, 0.7886], ["O", 0.7295, 0.9774, 0.6483], ["Sn", 0.1355, 0.682, 0.784], ["O", 0.6551, 0.9997, 0.7187], ["O", 0.3232, 0.5962, 0.9502], ["O", 0.516, 0.5713, 0.8969], ["O", 0.5378, 0.1684, 0.8084], ["O", 0.2364, 0.9369, 0.9423], ["O", 0.1529, 0.6, 0.4486], ["Sn", 0.0929, 0.9482, 0.8203], ["Sn", 0.5509, 0.9707, 0.672], ["O", 0.666, 0.6539, 0.8297], ["O", 0.0302, 0.1901, 0.5105], ["O", 0.2779, 0.2043, 0.7256], ["O", 0.2374, 0.0216, 0.6243], ["O", 0.5466, 0.2707, 0.5071], ["Sn", 0.1589, 0.0541, 0.909], ["Sn", 0.2506, 0.8114, 0.5431], ["O", 0.4855, 0.1041, 0.883], ["O", 0.2326, 0.98, 0.8583], ["O", 0.2543, 0.5481, 0.7753], ["Sn", 0.6568, 0.5485, 0.9316], ["Sn", 0.4084, 0.5995, 0.7898], ["O", 0.9178, 0.548, 0.4693], ["O", 0.9493, 0.0096, 0.6428], ["Sn", 0.3266, 0.8334, 0.8555], ["O", 0.6885, 0.7098, 0.9044], ["O", 0.8617, 0.5546, 0.8148], ["O", 0.1483, 0.058, 0.7801], ["O", 0.4875, 0.0959, 0.5731], ["O", 0.7756, 0.0957, 0.4975], ["O", 0.2108, 0.9342, 0.5062], ["Sn", 0.2862, 0.7656, 0.9462], ["Sn", 0.4937, 0.78, 0.4933], ["O", 0.9124, 0.354, 0.5617], ["Sn", 0.4345, 0.2503, 0.6946], ["O", 0.5619, 0.4032, 0.9395], ["O", 0.9526, 0.6916, 0.896], ["O", 0.9387, 0.0439, 0.8159], ["O", 0.0307, 0.9584, 0.884], ["O", 0.9299, 0.0585, 0.5632], ["O", 0.1578, 0.7021, 0.9822], ["O", 0.6145, 0.9031, 0.4867], ["O", 0.6504, 0.2389, 0.8718], ["O", 0.3782, 0.3881, 0.4382], ["O", 0.0412, 0.2476, 0.7371], ["Sn", 0.0702, 0.7855, 0.7026], ["Sn", 0.9912, 0.4352, 0.8219], ["O", 0.4006, 0.3229, 0.8914], ["Sn", 0.9615, 0.7383, 0.5572], ["O", 0.4991, 0.3756, 0.6612], ["Sn", 0.9093, 0.8625, 0.9107], ["O", 0.5284, 0.4897, 0.8003], ["O", 0.4199, 0.862, 0.4497], ["O", 0.43, 0.8903, 0.701], ["O", 0.9364, 0.2857, 0.9501], ["Si", 0.2709, 0.6109, 0.6178], ["O", 0.3105, 0.7054, 0.4963], ["O", 0.5279, 0.4933, 0.4769], ["O", 0.0779, 0.4435, 0.5182], ["O", 0.9012, 0.3082, 0.8029], ["O", 0.6891, 0.3698, 0.7749], ["O", 0.7874, 0.5036, 0.8923], ["O", 0.1971, 0.1385, 0.557], ["O", 0.7564, 0.6258, 0.7455], ["Sn", 0.8631, 0.2003, 0.5344], ["Sn", 0.7858, 0.9269, 0.499], ["O", 0.794, 0.9691, 0.9297], ["O", 0.5241, 0.1843, 0.9681], ["O", 0.4181, 0.3693, 0.7387], ["O", 0.5725, 0.2108, 0.733], ["O", 0.9013, 0.8347, 0.706], ["O", 0.8491, 0.7809, 0.5179], ["O", 0.0137, 0.6564, 0.7389], ["O", 0.9327, 0.8367, 0.9698], ["Sn", 0.1112, 0.588, 0.8921], ["O", 0.6667, 0.019, 0.8491], ["Sn", 0.1386, 0.0954, 0.7233], ["O", 0.7182, 0.5176, 0.5216], ["O", 0.4775, 0.117, 0.6637], ["O", 0.5442, 0.6592, 0.529], ["Sn", 0.539, 0.9404, 0.573], ["O", 0.3818, 0.6616, 0.8412], ["O", 0.6058, 0.6303, 0.9828], ["O", 0.3554, 0.3262, 0.8083], ["O", 0.1744, 0.4307, 0.7143], ["O", 0.5264, 0.8769, 0.625], ["O", 0.2966, 0.7143, 0.5875], ["O", 0.9748, 0.9689, 0.4878], ["O", 0.9698, 0.4128, 0.649], ["O", 0.0081, 0.4396, 0.879], ["O", 0.4884, 0.8516, 0.8358], ["O", 0.7904, 0.4938, 0.9655], ["Si", 0.4195, 0.3852, 0.6227], ["Sn", 0.8277, 0.9669, 0.5999], ["Sn", 0.58, 0.2281, 0.5613], ["Sn", 0.2575, 0.3206, 0.8573], ["O", 0.4613, 0.6663, 0.7412], ["Sn", 0.2104, 0.1834, 0.6143], ["O", 0.0618, 0.525, 0.9453], ["O", 0.385, 0.8255, 0.9888], ["O", 0.1419, 0.3545, 0.8094], ["Sn", 0.0633, 0.3385, 0.6875], ["Sn", 0.8665, 0.746, 0.7573], ["O", 0.8243, 0.8906, 0.4422], ["O", 0.481, 0.348, 0.582], ["Sn", 0.8109, 0.6565, 0.8637], ["Sn", 0.4156, 0.3659, 0.4948], ["O", 0.4128, 0.7971, 0.9057], ["O", 0.8359, 0.834, 0.8553], ["Sn", 0.5408, 0.7239, 0.8702], ["O", 0.2121, 0.8121, 0.8118], ["O", 0.3509, 0.3832, 0.9748], ["O", 0.7053, 0.9405, 0.5594], ["Sn", 0.528, 0.3175, 0.7834], ["O", 0.7881, 0.1636, 0.7039], ["O", 0.3598, 0.5046, 0.6135], ["O", 0.113, 0.6989, 0.5321], ["O", 0.7546, 0.1153, 0.7758], ["Si", 0.5848, 0.1287, 0.8509], ["Sn", 0.3968, 0.4672, 0.9235], ["O", 0.0078, 0.813, 0.7902], ["Sn", 0.0834, 0.026, 0.5285], ["O", 0.1135, 0.1898, 0.6646], ["Sn", 0.8762, 0.4631, 0.5157], ["Sn", 0.2526, 0.3634, 0.7609], ["O", 0.6399, 0.6717, 0.4634], ["O", 0.9633, 0.0457, 0.7328]]}, "definitions": "The barrier for holes is the channel's valence edge less the insulator's, and that for electrons is the insulator's conduction edge less the channel's. By our own rule, the glass's valence edge passes over one filled level for every 20 anions, which in oxides usually puts it 0.2 to 0.7 eV under the highest, and with nitrogen can put it further. Its conduction edge passes over up to as many empty levels that are spread over fewer than ten atoms.", "notes_on_the_results": {"why_null": "Most of this design's stacks have no gap, so charge can cross their interfaces and pin the line-up. The mean barriers are left null, as are those of each stack with no gap."}, "run_times": ["r²SCAN and HSE06 on the channel's crystal in our DFT code (8 atoms): 279 s on 16 vCPUs (AMD EPYC).", "melt, quench and vibrations of the glass with PET-MAD, 6 runs (111 atoms): 1,186 to 2,713 s each on 4 vCPUs (AMD EPYC, Intel Xeon).", "r²SCAN relaxation of the glass in our DFT code, 6 runs (111 atoms): 157 to 743 s each on 16 vCPUs (AMD EPYC, Intel Xeon).", "levels of the glass in our DFT code, once with HSE06 and twice with dielectric-dependent PBE0, 6 runs (111 atoms): 330 to 728 s each on 16 vCPUs (AMD EPYC, Intel Xeon).", "melt and quench of the insulator on the channel with PET-MAD, 10 runs (250 atoms): 795 to 1,594 s each on 16 vCPUs (AMD EPYC, Intel Xeon).", "r²SCAN relaxation of the stack in our DFT code, 10 runs (250 atoms): 312 to 698 s each on 16 vCPUs (AMD EPYC, Intel Xeon)."]}